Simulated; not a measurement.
{"fragment": "ScCp3", "formula": "ScC15H15", "covered_by": "Al*, 31 in the cell, or 15.3 a nm²", "abbreviations": {"Cp": "cyclopentadienyl, C5H5"}, "face": "Al₃Sc(111)", "about": "Part of a network of reactions for the thermal atomic layer deposition of Al3Sc on itself. The slab was cut from the crystal at rev-vdW-DF2's lattice (a = 4.094 Å), and is 7.3 Å thick, with its lowest 50% of atoms held and Al and Sc outermost. In rev-vdW-DF2 it had the lowest surface energy of 9 endings of 5 low-index faces that aren't polar, each in its smallest cell, at chemical potentials midway between those of the film's equilibria with its two neighbouring solids. In rev-vdW-DF2's tests of this slab with Cl, CO and an adatom, a finer k-mesh than the energies' moved an energy of adsorption by up to 0.03 eV (2.3%), a wider cell (where the site was the same) by 0.04 eV (2.8%), and more held layers by 0.11 eV (7.6%), where the percentages are of those energies' mean size.", "method": "Plane-wave PAW DFT in our DFT code. rev-vdW-DF2 made the structures and vibrations, from starts that learned potentials proposed, and r²SCAN+rVV10, optB88-vdW and RPBE are single points on those structures. optB88-vdW is close kin to rev-vdW-DF2, so their agreement shows little. RPBE has no dispersion, so it binds large fragments too weakly, to the slab and to each other. A star marks what is adsorbed. Energies are electronic, with no zero-point energy unless they say so. PET-MAD ran with D3 dispersion. The slab is Al84Sc28, with its lowest 56 atoms held, in a cell of 2.03 nm² by 32.5 Å, with a dipole correction. Its k-mesh is 2×2 shifted for structures and 2×2 shifted for energies, which are extrapolated from a Gaussian smearing of 0.2 eV. Each energy had a search for lower electronic states. rev-vdW-DF2's also tested for a magnet, and the other methods have spin only where it found one. In a bond or a structure the slab's atoms are marked (s) and the layer's (l), and z is from the slab's highest atom under the layer alone. Atoms count as bonded within 1.22 times the sum of their covalent radii plus 0.1 Å, and hollows of different stacking aren't told apart. Wavenumbers are with the slab held still, so by the reduced mass the stretch of a bond to one of its atoms is too low, by up to about half where that atom is much the lighter. The layer is held still too, so the stretch of a heavy atom's bond to one of its light atoms can be several times too low. The layer serves as the surface. Its atoms stay near their places in the lowest arrangement found in which all touch the slab, and none of the slab's moves by over about 1.8 Å. Each energy is taken against that layer alone. Whatever the equation names is added to the whole layer. Whether such a layer would form, or last at a process's temperature, isn't tested here.", "the_layer_alone_in_rev-vdW-DF2": {"copies_by_their_bonds": {"Al to 2 Al and 1 Sc": 12, "Al to 2 Al": 6, "Al to 1 Al": 6, "Al to 1 Al and 1 Sc": 6, "Al to 1 Sc": 1}, "contacts_of_bonding_length_between_copies": {"Al–Al": 93}}, "known_errors": ["Against 9 binding energies of H, O and small molecules on Ru, Rh and Ir, derived from measurements, the mean absolute error was 0.33 eV (29% of the mean size) in rev-vdW-DF2, 0.49 (43%) in r²SCAN+rVV10, 0.33 (29%) in optB88-vdW and 0.29 (25%) in RPBE. In rev-vdW-DF2, all of them were too strong. RPBE's error is mostly that of NH₃ and two alkanes, which it binds too weakly or not at all. In rev-vdW-DF2, 7 differences between them of over 0.2 eV (0.61 on average) were 25% off, and 100% had the right sign. So rev-vdW-DF2 missed our pass mark (0.2 eV and 25%, with differences under 50% off and 85% right in sign). Trends between faces are barely tested. No measured case had a halogen, a precursor or a large ligand, or was on Mo or a compound.", "In all 26 whole reactions that were checked against tabulated enthalpies (of metal halides, carbonyls and RuO₄), all four methods put the way from the gaseous precursor to the film too far uphill, by a mean 1.6 to 1.9 eV a molecule (47% to 57% of the mean size). Their spread doesn't show this error, and how it's shared among the steps is unknown.", "That check is of clean faces. Among spectators only two values were checked, water's binding among O on Ru and CO's barrier to burning among O on Rh (with 0.44 of a layer, against the measured 0.5), and the mean absolute error was 0.18 eV (20% of the mean size) in rev-vdW-DF2, 0.33 (37%) in r²SCAN+rVV10, 0.18 (21%) in optB88-vdW and 0.27 (30%) in RPBE. These are too few for a pass.", "A lower arrangement may exist. A fragment that is no step's reactant has seldom had such a start.", "Of 161 random states and tops on covered faces, a search twice as long from another seed found one lower by over 0.1 eV for 29 (18%), by 1.12 eV at most, and only a higher one for 25. It found one for 1 of the 2 that had none.", "In 14 random cases with no spin in the narrower cells, VASP's r²SCAN+rVV10 gave the saddles' heights over their two ends within 0.008 eV of this program's on average (1.0% of their mean size), and 0.04 eV at worst."], "search": "The learned potential PET-MAD relaxed 112 starts, and then 96 changes to the lowest. The starts brought the free molecule down onto the layer, so a lower form may lie behind a barrier. Another learned potential relaxed the lowest again, with more starts. DFT relaxed 4 of the proposed structures.", "reaction": "ScCp3(g) → ScCp3*", "its_energy_eV": {"covered": {"rev-vdW-DF2": -1.12, "r²SCAN+rVV10": -0.94, "optB88-vdW": -1.33, "RPBE": 0.09, "range": "1.42 eV, 163% of their mean size (0.39 eV without RPBE)", "signs": "differ, but only by RPBE's"}, "clean": {"rev-vdW-DF2": -1.47, "r²SCAN+rVV10": -1.48, "optB88-vdW": -1.51, "RPBE": -0.22}}, "rise_from_the_clean_face_eV": {"rev-vdW-DF2": 0.36, "r²SCAN+rVV10": 0.53, "optB88-vdW": 0.18, "RPBE": 0.31, "range": "0.35 eV, 101% of their mean size (0.35 eV without RPBE)", "signs": "agree"}, "in_rev-vdW-DF2": {"bonded": "C to 1 Al", "bonded_on_the_clean_face": "C to 1 Sc (×5)", "bonds_to_the_slab_Å": {"C18–Al(l)": [2.23]}, "own_bonds_Å": {"Sc1–C2": 2.48, "Sc1–C4": 2.5, "C2–C4": 1.42, "Sc1–C6": 2.48, "C4–C6": 1.42, "Sc1–C8": 2.45, "C6–C8": 1.42, "Sc1–C10": 2.45, "C2–C10": 1.42, "C8–C10": 1.42, "Sc1–C12": 2.5, "Sc1–C14": 2.5, "C12–C14": 1.45, "C14–C16": 1.4, "C16–C18": 1.44, "C12–C20": 1.4, "C18–C20": 1.44, "Sc1–C22": 2.46, "Sc1–C24": 2.48, "C22–C24": 1.42, "Sc1–C26": 2.48, "C24–C26": 1.42, "Sc1–C28": 2.46, "C26–C28": 1.42, "Sc1–C30": 2.46, "C22–C30": 1.42, "C28–C30": 1.42}, "bader_charge_e": -0.13, "bader_charges_e": {"Sc1": 1.68, "C2": -0.16, "C4": -0.14, "C6": -0.16, "C8": -0.15, "C10": -0.15, "C12": -0.22, "C14": -0.21, "C16": -0.08, "C18": -0.4, "C20": -0.08, "C22": -0.17, "C24": -0.14, "C26": -0.14, "C28": -0.17, "C30": -0.13}, "work_function_eV": {"the_layer_alone": 4.22, "with_it": 3.24}, "wavenumbers_cm-1": "19 23 30 47 49 58 63 68 100 111 125 158 199 210 240 250 256 275 297 361 395 584 587 600 601 603 607 728 746 769 772 778 783 787 793 795 804 820 831 833 833 834 843 847 872 874 879 895 975 994 1004 1007 1008 1010 1046 1049 1051 1054 1055 1058 1095 1121 1124 1238 1249 1251 1322 1348 1353 1357 1360 1365 1402 1423 1425 1427 1429 1430 3070 3082 3086 3094 3112 3116 3119 3122 3123 3126 3131 3145 3150 3153 3167", "structure_Å": "Sc1 0.00 0.00 7.60; C2 -2.27 0.73 6.90; H3 -2.99 0.00 6.55; C4 -1.36 1.46 6.09; H5 -1.27 1.39 5.01; C6 -0.60 2.31 6.93; H7 0.17 3.00 6.60; C8 -1.04 2.11 8.27; H9 -0.66 2.63 9.15; C10 -2.07 1.13 8.25; H11 -2.62 0.77 9.11; C12 0.21 -1.23 5.43; H13 -0.83 -1.07 5.12; C14 1.24 -0.22 5.44; H15 1.13 0.82 5.13; C16 2.47 -0.87 5.61; H17 3.45 -0.39 5.65; C18 2.24 -2.29 5.65; H19 2.95 -3.03 6.03; C20 0.82 -2.48 5.59; H21 0.31 -3.44 5.62; C22 -0.21 -1.49 9.54; H23 -1.15 -2.00 9.73; C24 0.88 -2.00 8.78; H25 0.92 -2.96 8.28; C26 1.91 -1.03 8.80; H27 2.88 -1.12 8.32; C28 1.47 0.08 9.57; H29 2.03 0.98 9.78; C30 0.17 -0.22 10.05; H31 -0.45 0.42 10.67; Al(l) 2.58 -2.58 3.46"}, "doubts": ["Some of these results are doubtful; see the notes after them."], "notes_on_the_results": {"doubts": ["ScCp3* moves distant atoms of the slab or the layer by up to 1.33 Å, so its energy may include a change of the face itself."]}, "run_times": ["a search for a fragment's layers with the learned potential PET-MAD (147 atoms): 6,110 s on 16 vCPUs (AMD EPYC).", "anneals by molecular dynamics, and relaxations with a learned potential, and not DFT, 2 runs (143 to 144 atoms): 109 to 143 s each on one shared H100.", "relaxations with a learned potential, and not DFT, 3 runs (143 to 174 atoms): 2 to 41 s each on one shared H100.", "rev-vdW-DF2 relaxation of a slab in our DFT code, 12 runs (143 to 174 atoms): 79 to 1,589 s each on 16 vCPUs (AMD EPYC, Intel Xeon).", "rev-vdW-DF2 single point on a slab in our DFT code, with a search for lower electronic states, 4 runs (143 to 174 atoms): 164 to 482 s each on 16 vCPUs (AMD EPYC, Intel Xeon).", "a search for a fragment's poses with the learned potential PET-MAD (174 atoms): 1,888 s on 16 vCPUs (AMD EPYC).", "r²SCAN+rVV10 single point on a slab in our DFT code, with a search for lower electronic states, 2 runs (143 to 174 atoms): 171 to 206 s each on 16 vCPUs (AMD EPYC).", "optB88-vdW single point on a slab in our DFT code, with a search for lower electronic states, 2 runs (143 to 174 atoms): 126 to 134 s each on 16 vCPUs (Intel Xeon).", "RPBE single point on a slab in our DFT code, with a search for lower electronic states, 2 runs (143 to 174 atoms): 57 to 173 s each on 16 vCPUs (AMD EPYC, Intel Xeon).", "rev-vdW-DF2 force constants of an adsorbate by finite differences in our DFT code, 6 runs (174 atoms): 1,044 to 2,047 s each on 16 vCPUs (AMD EPYC, Intel Xeon)."]}